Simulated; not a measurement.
{"film": "amorphous In–Ga oxide (In:Ga = 3:1)", "defect": "one H in an oxygen vacancy", "method": "Plane-wave PAW DFT in VASP 6.6.1, with the potentials In_d, Ga_d_GW, Zn, O and H, at 450 eV, in a periodic amorphous cell of about 72 metal atoms, made self-consistent at the one k-point (¼, ¼, ¼). Each run begins with a rough one in PBEsol, which in a charged cell gives a BRMIX warning, as it starts from neutral atoms. Every run is a single point at a structure that r²SCAN relaxed in our DFT code, in a cell that a learned potential had quenched. A defect's structure is a minimum from a search about one site. It needn't be the lowest there, nor its charge the stable one. The cell has one defect for about 100 O, and a uniform background cancels any charge. Its O are matched to the perfect film's by the least movement, which also names any vacant site, and a distance from the defect is from the nearest of that site and its H. r²SCAN and LAK are meta-GGAs, and HSE06 is a screened hybrid. A quadrupole coupling, as NMR sees it, is C_Q = eQV_zz/h, where V_zz is the largest principal value in size of the electric field gradient at the nucleus, with the atoms at rest and no spin. η is that tensor's asymmetry, from 0 to 1, and near 1 the sign of C_Q means little. Q is 2.85783 for ²H, −25.58 for ¹⁷O, 772 for ¹¹⁵In, 107 for ⁷¹Ga and 122 for ⁶⁷Zn, in mb (Pyykkö, Mol. Phys. 116, 1328, 2018), the last good to 8%. The cores are frozen, so their polarisation is left out. The atoms described are any H, any hydroxyl's O, the nearest metal to any H on metal and, where electrons are trapped, the nearby metal or pair of metals whose spheres gain most s electrons in r²SCAN. Beside an H, those must also match the metals that hold the electrons in our DFT code. If that leaves no O or no metal, the most changed one is added, which is that within 4 Å whose 1s level the defect moves most, up or down. In, Ga and Zn count as bonded to O within 2.65, 2.35 and 2.5 Å, and to H within 2.45, 2.2 and 2.25, and H to O within 1.3.", "film's_making": "The film is modelled by 8 cubic, periodic and stoichiometric cells of 180 atoms, with no surface and no hydrogen of their own. A learned potential cooled each from a melt, at 10 K/ps from 1,900 to 700 K, at no pressure. r²SCAN relaxed the cells to zero pressure, though a cube keeps a shear stress of about 1 GPa, and aged them: it put a vacancy (neutral, and +2) or a proton at each O, or a hydride beside each metal atom, relaxed, undid that and relaxed again, and kept any form that was over 0.04 eV lower with no O–O or metal–metal bond. A wider search can still find lower ones. A sputtered or ALD film isn't made so, and its structure may differ.", "known_errors": "Against PySCF's r²SCAN with all electrons in 11 small molecules, the gradients at In, Ga and Zn were on average 10 to 12% too small with the usual potentials, and 2 to 4% with semicore ones, which free the next s and p shells. With either they were about 4% too small at O, and 3% too large at H. In four cells of amorphous InGaZnO₄, semicore potentials raised In's by 10%, Ga's by 9% and Zn's by 4%. No value here is corrected for that. In five defects' cells with the usual potentials, a cutoff of 600 eV or four k-points moved an element's in r²SCAN by under 1% on average. No larger cell was tried, and no second code has repeated a film.", "lab_check": "Against seven measured couplings of Zn, Ga and O in crystalline oxides and hydroxides, r²SCAN's median miss was 20%, which misses our bar of 15%, LAK's 20% and HSE06's 18%. r²SCAN's were 20 to 26% too small at three Ga, 43% at the one Zn, and up to 17% too large at three O. With semicore potentials, which we tried afterwards, its median miss was 18%. We found none at In or H, or in a film.", "series": "Quadrupole couplings: single H atoms in oxygen vacancies in amorphous In–Ga oxide (In:Ga = 3:1)", "cell": {"name": "cell 5, site 78", "atoms_with_no_defect": "In54 Ga18 O108", "side_Å": 13.21, "film's_density_g/cm³": 6.51}, "charge": "+1", "hydrogen_is": "H on metal", "metals_about_the_vacant_site_in_the_perfect_film": "In3Ga", "atoms_within_4_Å_of_the_defect_or_described_below,_by_their_numbers_in_this_cell,_xyz_in_Å": "the vacant site: 0.13 0.06 0.36; H 179: 0.00 0.00 0.00; In 38: 1.27 -0.63 -1.21; In 11: -1.30 -1.34 0.40; Ga 67: 1.31 1.14 1.73; O 112: 0.24 2.28 0.62; O 145: 2.63 0.45 0.35; O 132: 0.38 -2.54 -0.25; In 41: -1.84 1.90 0.10; O 77: 0.11 0.43 3.00; O 110: -2.44 0.20 1.19; O 149: -1.38 1.47 -1.89; O 155: -2.32 -1.69 -1.34; O 137: 0.05 -1.47 -2.81; O 148: 2.07 1.11 -2.29; O 160: 2.38 -0.43 2.82; In 7: -1.77 -0.40 -2.96; Ga 66: 3.58 -0.82 1.42; Ga 64: 0.86 -1.22 3.80; O 86: 2.85 -1.54 -2.04; O 105: -2.28 -2.71 1.66; In 2: 0.48 2.00 -3.34; O 92: 2.46 2.43 2.45", "nuclei": [{"nucleus": "²H of atom 179", "is": "an H on metal", "neighbours_(and_how_many_O_each_metal_has)": "In at 1.86 Å (5 O), In at 1.91 Å (4 O); nearest O at 2.37 and 2.58 Å", "C_Q_MHz": {"r²SCAN": 0.039, "LAK": 0.04, "HSE06": 0.04}, "η": {"r²SCAN": 0.76, "LAK": 0.77, "HSE06": 0.73}}, {"nucleus": "¹⁷O of atom 145", "is": "the most changed O within 4 Å", "neighbours_(and_how_many_O_each_metal_has)": "Ga at 1.91 Å (4 O), Ga at 2.03 Å (5 O), In at 2.31 Å (6 O), In at 2.34 Å (5 O)", "from_the_defect_Å": 2.53, "in_the_perfect_film": "Ga at 1.88 Å (4 O), Ga at 2.15 Å (6 O), In at 2.18 Å (6 O), In at 2.38 Å (6 O)", "moved_from_there_Å": 0.2, "in_the_perfect_film_in_r²SCAN": {"C_Q_MHz": 2.88, "η": 0.67}, "C_Q_MHz": {"r²SCAN": 2.38, "LAK": 2.34, "HSE06": 2.44}, "η": {"r²SCAN": 0.6, "LAK": 0.65, "HSE06": 0.55}}, {"nucleus": "¹¹⁵In of atom 38", "is": "the nearest metal to an H on metal", "neighbours": "O at 2.01, 2.18, 2.19, 2.31 and 2.34 Å; H at 1.86 Å; nearest metal In at 3.12 Å", "from_the_defect_Å": 1.86, "in_the_perfect_film": "O at 2.01, 2.07, 2.19, 2.20, 2.37 and 2.38 Å; nearest metal In at 3.20 Å", "moved_from_there_Å": 0.02, "in_the_perfect_film_in_r²SCAN": {"C_Q_MHz": -325, "η": 0.54}, "C_Q_MHz": {"r²SCAN": -279, "LAK": -281, "HSE06": -290}, "η": {"r²SCAN": 0.66, "LAK": 0.65, "HSE06": 0.67}}], "other_atoms_within_4_Å": {"columns": "the atom (and its neighbours), its distance from the defect in Å, C_Q in MHz in the perfect film in r²SCAN, the same here in r²SCAN, LAK and HSE06, and η here in r²SCAN", "rows": ["In 11 (4 O and 1 H, was 5 O) 1.91 114 133 133 143 0.81", "Ga 67 (5 O, was 6 O) 2.11 9.8 13.9 14.1 14.4 0.87", "O 112 (In2Ga) 2.24 5.54 6.40 6.03 6.66 0.20", "O 132 (In4) 2.58 2.62 2.22 2.11 2.29 0.46", "In 41 (5 O) 2.65 141 -209 -207 -218 0.91", "O 77 (InGa2) 2.67 5.14 5.27 5.00 5.40 0.61", "O 110 (In3, was In4) 2.70 6.65 6.67 6.11 7.03 0.54", "O 149 (In4) 2.77 -2.13 -2.74 -2.53 -2.91 0.37", "O 155 (In3) 3.17 4.54 3.65 3.32 3.90 0.57", "O 137 (In3) 3.18 3.02 3.19 2.98 3.33 0.88", "O 148 (In4) 3.28 -3.04 -3.31 -3.14 -3.48 0.57", "O 160 (InGa3) 3.37 2.38 3.16 2.98 3.28 0.26", "In 7 (6 O) 3.48 -155 -151 -149 -158 0.73", "Ga 66 (4 O) 3.72 21.5 22.8 22.9 23.6 0.94", "Ga 64 (5 O) 3.75 7.9 8.9 9.0 9.3 0.13", "O 86 (In3) 3.83 5.00 4.89 4.44 5.24 0.39", "O 105 (In3Ga) 3.89 1.15 1.48 1.45 1.51 0.46", "In 2 (6 O) 3.92 198 -175 -175 -184 0.95", "O 92 (In3Ga) 3.93 -1.98 -2.27 -2.17 -2.39 0.19"]}, "run_times": ["r²SCAN ground state, with core levels and field gradients, in VASP, 2 runs (180 atoms): 562 to 666 s each on 16 vCPUs (AMD EPYC).", "LAK ground state, with core levels and field gradients, in VASP (180 atoms): 766 s on 16 vCPUs (Intel Xeon).", "HSE06 ground state, with core levels and field gradients, in VASP (180 atoms): 3,028 s on 16 vCPUs (AMD EPYC)."]}